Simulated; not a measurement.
{"formula": "ZrV2Te6", "space_group": "C2/m", "property": "orbital make-up of the electronic states", "method": {"name": "r²SCAN+rVV10, with Löwdin's projections of the states", "program": "our DFT code", "known_error": "In our tests on 61 crystals, our DFT code and VASP agreed within 0.05 eV on a centre and 1 point on a share nine times in ten, but another choice of orbitals often changes a share by 10 to 60% of itself, and typically moves a centre by 0.1 eV, or by 0.3 for an early metal's d and 0.7 for a metal's p."}, "notes": ["Our DFT code projects the states on free atoms' orbitals, made orthogonal by Löwdin's method, and our own script averages over energy, so counts and shares are approximate.", "A shell's centre is the mean energy of the middle 80% of its filled states, over all its element's atoms, and its marks are the means around their 10% and 90% points. Its count includes its share of the bonds, so a formally empty shell has one too.", "Energies are from the Fermi level, and states are counted down to −17 eV. A shell may have gaps between its marks, so its centre is a mean and needn't be a level. Weight in a distant band can pull a mark far out, and the centre too.", "Densities of states are of both spins, and are converged to about 5%, except beside narrow peaks and in dips. Those at the Fermi level are averaged over about 0.1 eV, so beside a steep edge they take in its tail.", "The rest of the states lies in shells that aren't named, such as most elements' outer s, or in no orbital, as between the atoms. Most metals' empty p shells aren't projected on, so their neighbours' counts and shares take in part of that weight.", "These states are calculated without spin–orbit coupling, which would split Te 5p.", "The remaining notes are on the crystal's structure and ground state.", "r²SCAN+rVV10 can give a metal moments that are too large, or that the real one lacks, and can choose the wrong order."], "caution": "The crystal's structure or ground state is in some doubt; see the notes after the results.", "values": {"filled_shells": {"Zr 4d": {"electrons_per_atom": 3.0, "centre_eV": null, "lower_mark_eV": null, "upper_mark_eV": -0.7}, "V 3d": {"electrons_per_atom": 3.8, "centre_eV": -1.53, "lower_mark_eV": -3.9, "upper_mark_eV": -0.3}, "Te 5s": {"electrons_per_atom": 1.8, "centre_eV": -10.94, "lower_mark_eV": -11.8, "upper_mark_eV": -8.1}, "Te 5p": {"electrons_per_atom": 4.3, "centre_eV": -2.57, "lower_mark_eV": -4.4, "upper_mark_eV": -0.8}}, "states_at_the_fermi_level_per_eV_per_atom": 0.51, "mean_states_per_eV_per_atom_in_ranges_from_the_fermi_level": {"−1.5 to 0 eV": 0.8, "−0.3 to 0 eV": 0.66, "0 to 0.3 eV": 0.39, "0 to 1.5 eV": 0.45}, "shares_at_the_fermi_level_percent": {"Te 5p": 46, "V 3d": 44, "Zr 4d": 6, "Te 5s": 1, "the rest": 2}, "states_at_the_fermi_level_per_eV_per_atom_of_its_element": {"Zr 4d": 0.28, "V 3d": 1.01, "Te 5s": 0.011, "Te 5p": 0.35}}, "structure": {"cell": {"a": 14.754, "b": 3.743, "c": 9.378, "beta": 106.87}, "sites": [["Zr", "2a", 0, 0, 0], ["V", "4i", 0.3447, 0, 0.6809], ["Te", "4i", 0.0211, 0, 0.3162], ["Te", "4i", 0.2979, 0, 0.3732], ["Te", "4i", 0.3502, 0, 0.9752]], "relaxed_in": "r²SCAN+rVV10", "starting_structure": "a calculated one from the Alexandria database"}, "ground_state": {"method": "r²SCAN+rVV10", "program": "our DFT code", "energy_above_hull_meV_per_atom": 90, "magnetic_order": "ferromagnetic", "kind_of_order_is_decided_in_this_method": false}, "notes_on_the_results": {"notes": ["Part of Zr 4d lies far down, among the s bands, which pull its lower mark down to −7.5 eV, and can pull its centre too, which comes out at −2.51 eV, so neither is given as a value.", "Within 1.5 eV of the Fermi level the density of states, per eV and atom and averaged over about 0.1 eV, is highest (1.16) at the lower end of that range. Within 1.5 eV of the Fermi level it is lowest (0.37) at +0.15 eV.", "The remaining notes are on the crystal's structure and ground state.", "The magnetic order is undecided, since the lowest states are too close to rank with confidence."]}, "run_times": {"this_property": ["Our DFT code, r²SCAN+rVV10 single point with density of states (9 atoms, 400 k-points, 2,592-point k-mesh for the density of states, spin-polarised): 2.8 min on 16 vCPUs (AMD EPYC)."]}}